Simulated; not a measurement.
{"formula": "C13H18N2O3Sn", "space_group": "P-1", "property": "Bader charges", "method": {"name": "r²SCAN+rVV10, with Bader's analysis of the density", "program": "our DFT code", "known_error": "In our tests on over 100 crystals, our DFT code's and VASP's mean charges of an element differed by 0.01 e in the median, and by about 0.3 e at most, in perchlorates, where our DFT code's match a calculation with all the electrons."}, "notes": ["Sites are numbered by element in the order of the structure's list, and are given only where an element's atoms differ by 0.05 e or more.", "A Bader charge is not an oxidation state: in a salt it's usually smaller, and in an alloy it also counts how the atoms share the space.", "Our own script averages the atoms' charges, and gives any maximum of the density on a bond between two like atoms of a non-metal or metalloid to those atoms.", "The values leave out spin–orbit coupling.", "The remaining notes are on the crystal's structure and ground state.", "In a crystal of molecules, the gap in r²SCAN+rVV10 was typically 35 to 45% narrower than by G₀W₀ in our tests."], "structure": {"cell": {"a": 8.155, "b": 9.479, "c": 10.121, "alpha": 63.44, "beta": 69.72, "gamma": 76.83}, "sites": [["N", "2i", 0.1366, 0.1833, 0.502], ["N", "2i", 0.2179, 0.2203, 0.3468], ["H", "2i", 0.0205, 0.4497, 0.1246], ["H", "2i", 0.0596, 0.5394, 0.6943], ["H", "2i", 0.1066, 0.3792, 0.8573], ["H", "2i", 0.0598, 0.9755, 0.2061], ["H", "2i", 0.0781, 0.0531, 0.3722], ["H", "2i", 0.1167, 0.2545, 0.669], ["H", "2i", 0.1366, 0.6764, 0.2136], ["H", "2i", 0.1627, 0.9526, 0.9537], ["H", "2i", 0.2111, 0.677, 0.029], ["H", "2i", 0.2215, 0.8606, 0.6408], ["H", "2i", 0.257, 0.6457, 0.4385], ["H", "2i", 0.2788, 0.5991, 0.8581], ["H", "2i", 0.3265, 0.8412, 0.3457], ["H", "2i", 0.3664, 0.5828, 0.6802], ["H", "2i", 0.3574, 0.8823, 0.7317], ["H", "2i", 0.4055, 0.1054, 0.7493], ["H", "2i", 0.4491, 0.8678, 0.5526], ["H", "2i", 0.4698, 0.6753, 0.4296], ["Sn", "2i", 0.3715, 0.4353, 0.2166], ["C", "2i", -0.0049, 0.5291, 0.1827], ["C", "2i", 0.1725, 0.28, 0.5465], ["C", "2i", 0.1593, 0.6027, 0.1504], ["C", "2i", 0.1625, 0.0449, 0.1119], ["C", "2i", 0.1736, 0.1393, 0.2918], ["C", "2i", 0.2203, 0.0313, 0.9733], ["C", "2i", 0.2373, 0.1474, 0.1382], ["C", "2i", 0.3576, 0.1183, 0.8576], ["C", "2i", 0.3497, 0.8226, 0.6635], ["C", "2i", 0.3711, 0.2427, 0.0197], ["C", "2i", 0.3681, 0.7164, 0.3698], ["C", "2i", 0.3755, 0.6438, 0.7464], ["C", "2i", 0.4317, 0.2207, 0.8798], ["O", "2i", 0.2656, 0.3982, 0.4629], ["O", "2i", 0.4421, 0.3454, 0.0334], ["O", "2i", 0.4331, 0.6933, 0.2295]], "relaxed_in": "r²SCAN+rVV10", "starting_structure": "a measured one from the Crystallography Open Database"}, "values": {"mean_charges_e": {"N": -0.91, "H": 0.04, "Sn": 1.99, "C": 0.22, "O": -1.24}, "charges_of_unlike_sites_e": {"N1": -0.84, "N2": -0.97, "H1": 0.0, "H2": 0.01, "H3": 0.02, "H4": 0.06, "H5": 0.1, "H6": 0.07, "H7": 0.03, "H8": 0.05, "H9": 0.03, "H10": 0.02, "H11": 0.09, "H12": 0.03, "H13": 0.04, "H14": 0.03, "H15": 0.0, "H16": 0.05, "H17": 0.0, "H18": 0.05, "C1": -0.01, "C2": 1.41, "C3": -0.35, "C4": -0.05, "C5": 0.62, "C6": -0.02, "C7": -0.01, "C8": -0.03, "C9": 0.0, "C10": 0.72, "C11": 0.42, "C12": -0.35, "C13": 0.49, "O1": -1.26, "O2": -1.27, "O3": -1.17}, "mean_basin_volumes_Å3": {"N": 14.1, "H": 6.5, "Sn": 13.1, "C": 9.7, "O": 14.0}}, "ground_state": {"method": "r²SCAN+rVV10", "program": "our DFT code", "energy_above_hull_meV_per_atom": 219, "magnetic_order": "none"}, "notes_on_the_results": {"notes": ["The remaining notes are on the crystal's structure and ground state.", "Its volume ends 8% smaller than in the measured structure from which it began. The calculation leaves out thermal and zero-point expansion."]}, "run_times": {"this_property": ["Our DFT code, r²SCAN+rVV10 single point with Bader charges (74 atoms, 64 k-points): 83 s on 16 vCPUs (Intel Xeon)."]}}